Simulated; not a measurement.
{"formula": "ZrAg", "space_group": "P4/nmm", "property": "relaxed structure and ground state", "method": {"name": "r²SCAN", "program": "dft", "in_general": "The crystal is relaxed with density functional theory in a plane-wave PAW code, using r²SCAN, a meta-GGA functional, with spin. DFT starts from a learned potential's guess (PET-MAD or PET-OMat) where that lies near the starting structure, and from the starting structure too where the guess goes far. A few collinear magnetic orders are tried wherever a moment survives, and the relaxation keeps the starting symmetry unless such an order lowers it. All this is at 0 K, for perfectly ordered crystals, without zero-point energy, spin–orbit coupling, a Hubbard U or long-range dispersion forces."}, "structure": {"origin_choice": 2, "cell": {"a": 3.48, "c": 6.607}, "sites": [["Zr", "2c", 0.25, 0.25, 0.1443], ["Ag", "2c", 0.25, 0.25, 0.6128]], "relaxed_in": "r²SCAN", "starting_structure": "a measured one from the Crystallography Open Database", "before_relaxation": {"space_group": "P4/nmm", "origin_choice": 2, "cell": {"a": 3.468, "c": 6.603}, "sites": [["Zr", "2c", 0.25, 0.25, 0.145], ["Ag", "2c", 0.25, 0.25, 0.605]]}}, "values": {"volume_Å3_per_atom": 20.0, "density_g_per_cm3": 8.26, "formation_energy_eV_per_atom": -0.123, "cohesive_energy_eV_per_atom": 4.4, "band_gap_eV": 0.0, "magnetic_order": "none"}, "measured": ["Measured at an unlisted temperature: a = 3.468 Å and c = 6.603 Å (Acta Chemica Scandinavica, 1952; COD 1509569). The relaxed volume is 0.8% larger. In the measured cell, the relaxed fractional coordinates put every atom within 0.06 Å of its measured place."], "notes_on_the_results": {"notes": ["Relaxed ZrAg: space group P4/nmm, 4 atoms in the primitive cell, 20.00 Å³ per atom, 8.26 g/cm³", "Neighbours: Zr has 6 Ag (4 at 2.94, 1 at 3.10 and 1 at 3.51 Å) and 8 Zr (4 at 3.11 and 4 at 3.48 Å). Ag has 4 Ag at 2.88 Å and 6 Zr (4 at 2.94, 1 at 3.10 and 1 at 3.51 Å) [4 more Ag at 3.48 Å].", "Formation energy: −0.123 eV per atom, from ω-Zr (space group P6/mmm, lower in r²SCAN than its usual form) and fcc Ag (space group Fm-3m).", "Magnetism: no moments. No lower state came from starting with parallel spins.", "Band gap (r²SCAN): none, so it is a metal. The density of states at the Fermi level, averaged over about 0.1 eV, is 0.55 per eV per atom."]}, "run_times": {"this_calculation": ["r²SCAN single point, 4 runs (4 atoms): from 4 s (128 k-points, spin-polarised) to 9 s (384 k-points, spin-polarised, light settings) on 4 vCPUs (AMD EPYC), summing to 23 s.", "r²SCAN relaxation (4 atoms, 486 k-points, 6 steps): 10 s on 4 vCPUs (AMD EPYC).", "r²SCAN relaxation (4 atoms, 2,700 k-points, 5 steps): 14 s on 16 vCPUs (AMD EPYC).", "r²SCAN single point with band energies (4 atoms, 512 k-points, bands at 256 k-points): 19 s on 4 vCPUs (AMD EPYC).", "Together these used 7.2 vCPU-minutes."]}}